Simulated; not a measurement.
{"formula": "Ti3MnFe4", "space_group": "P4/mmm", "property": "Bader charges", "method": {"name": "r²SCAN, with Bader's analysis of the density", "program": "our DFT code", "known_error": "In our tests on over 100 crystals, our DFT code's and VASP's mean charges of an element differed by 0.01 e in the median, and by about 0.3 e at most, in perchlorates, where our DFT code's match a calculation with all the electrons."}, "notes": ["Sites are numbered by element in the order of the structure's list, and are given only where an element's atoms differ by 0.05 e or more.", "A Bader charge is not an oxidation state: in a salt it's usually smaller, and in an alloy it also counts how the atoms share the space.", "Our own script averages the atoms' charges, and gives any maximum of the density on a bond between two like atoms of a non-metal or metalloid to those atoms.", "Electrons between the atoms, as in an electride, count as an atom's unless the density has a maximum there.", "The remaining notes are on the crystal's structure and ground state.", "r²SCAN puts the magnetic metals Cr, Fe and Co too low in energy beside many of their compounds, so one that has been made can seem unstable, most of all where that element is among its competing phases.", "r²SCAN can give a metal moments that are too large, or that the real one lacks, and can choose the wrong order."], "caution": "The crystal's structure or ground state is in some doubt; see the notes after the results.", "structure": {"cell": {"a": 3.083, "c": 11.391}, "sites": [["Ti", "1a", 0, 0, 0], ["Ti", "2g", 0, 0, 0.2565], ["Mn", "1b", 0, 0, 0.5], ["Fe", "2h", 0.5, 0.5, 0.1292], ["Fe", "2h", 0.5, 0.5, 0.3857]], "relaxed_in": "r²SCAN", "starting_structure": "a calculated one from the Alexandria database"}, "values": {"mean_charges_e": {"Ti": 1.19, "Mn": 0.15, "Fe": -0.93}, "charges_of_unlike_sites_e": {"Fe1": -1.23, "Fe2": -0.64}, "mean_basin_volumes_Å3": {"Ti": 10.4, "Mn": 12.3, "Fe": 16.2}}, "ground_state": {"method": "r²SCAN", "program": "our DFT code", "energy_above_hull_meV_per_atom": 108, "magnetic_order": "ferrimagnetic", "kind_of_order_is_decided_in_this_method": false}, "notes_on_the_results": {"notes": ["The remaining notes are on the crystal's structure and ground state.", "The magnetic order is undecided, since the lowest states are too close to rank with confidence."]}, "run_times": {"this_property": ["Our DFT code, r²SCAN single point with Bader charges (8 atoms, 768 k-points, spin-polarised): 2.4 min on 4 vCPUs (Intel Xeon)."]}}